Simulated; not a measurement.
{"formula": "LiIO3", "space_group": "P6_3", "property": "spontaneous polarisation and its reversal", "method": {"name": "r²SCAN, with a search for a non-polar structure from which the Berry phase could be followed, at 0 K", "program": "The DFT code, with our own scripts for that search", "known_error": "In our tests on eight crystals a second program repeated the reference's energy within about 4 meV per atom, but those references all had sound paths to their crystals, and lay less than 200 meV per atom above them."}, "notes": ["The reference was relaxed with its symmetry held, and is given with its own axes, origin and order of sites.", "The search went on to far references, which take a large shear, or a shift of over 1.2 Å for some atom or 0.56 Å as a root mean square.", "Of two far references that were found, DFT was given only the one that a learned potential, PET-OMat, chose after relaxing each itself. No value here is the potential's.", "The values leave out spin–orbit coupling.", "The remaining notes are on the crystal's structure and ground state.", "The gap in r²SCAN is typically 20 to 30% too narrow, by our tests."], "caution": "Some of these results are doubtful; see the notes after them.", "structure": {"cell": {"a": 5.477, "c": 5.142}, "sites": [["Li", "2a", 0, 0, 0], ["I", "2b", "1/3", "2/3", 0.0716], ["O", "6c", 0.0956, 0.7551, 0.2376]], "relaxed_in": "r²SCAN", "starting_structure": "a measured one from the Crystallography Open Database"}, "values": {"spontaneous_polarisation_μC_per_cm2": null, "switching_barrier_upper_bound_meV_per_atom": null, "polar_well_depth_upper_bound_meV_per_atom": null, "ideal_switching_field_upper_bound_MV_per_cm": null, "reference_energy_above_the_crystal_meV_per_atom": 301, "reference_structure": {"space_group": "P6_322", "cell": {"a": 5.172, "c": 4.779}, "sites": [["Li", "2b", 0, 0, 0.25], ["I", "2c", "1/3", "2/3", 0.25], ["O", "6g", 0.3288, 0, 0]]}}, "ground_state": {"method": "r²SCAN", "program": "dft", "energy_above_hull_meV_per_atom": 0, "magnetic_order": "none"}, "notes_on_the_results": {"notes": ["No polarisation or barrier is given. The reference is a non-polar structure halfway to the reversed crystal, but it has no gap, or one under 0.15 eV, in r²SCAN (whose gaps are usually too narrow). Each atom is taken straight to a nearby place of its kind in the reversed copy, so routes on which a group turns far, and most on which layers slide, aren't tried.", "Another reference, in space group P6_3/m, lies 561 meV per atom above the crystal. It gives no polarisation, since it has no gap, or one under 0.15 eV, in r²SCAN (whose gaps are usually too narrow).", "Another reference, in space group P6_3/mmc, lies 607 meV per atom above the crystal. It gives no polarisation, since it has no gap, or one under 0.15 eV, in r²SCAN (whose gaps are usually too narrow).", "The reference lies so high that it says little of how firmly the crystal is polar, and no depth is given for the polar well.", "A far one, in space group P-1, lies 242 meV per atom above the crystal. It gives no polarisation, since on the way to it the gap closes, or falls under 0.15 eV, in r²SCAN (whose gaps are usually too narrow)."]}, "run_times": {"this_property": ["r²SCAN relaxation, 5 runs (10 atoms): from 11 s (5×5×5 k-mesh, 7 steps) to 13 s (252 k-points, 5 steps) on 4 vCPUs (AMD EPYC), summing to 62 s.", "r²SCAN relaxation, 3 runs (10 atoms): from 6 s (72 k-points, 2 steps) to 16 s (90 k-points, 19 steps) on 16 vCPUs (AMD EPYC), summing to 30 s.", "r²SCAN single point, 3 runs (10 atoms): from 11 s (640 k-points) to 14 s (1,100 k-points) on 4 vCPUs (AMD EPYC), summing to 37 s.", "r²SCAN single point (10 atoms, 280 k-points): 12 s on 16 vCPUs (AMD EPYC).", "The learned potential PET-OMat, screening of polarisation-switching paths (10 atoms, 2 paths): 12 s on 4 vCPUs (AMD EPYC).", "r²SCAN single point with band energies (10 atoms, 72 k-points, bands at 247 k-points): 9 s on 16 vCPUs (AMD EPYC).", "r²SCAN single point with band energies (10 atoms, 72 k-points, bands at 51 k-points): 9 s on 4 vCPUs (AMD EPYC).", "r²SCAN single point with Berry-phase polarisation, 6 runs (10 atoms, 252 k-points): 20 to 29 s each on 16 vCPUs (AMD EPYC), summing to 2.4 min.", "r²SCAN single point with Berry-phase polarisation, stopped by an error, 2 runs (10 atoms, 252 k-points): 20 to 27 s each on 16 vCPUs (AMD EPYC).", "Together these used 73 vCPU-minutes."]}}